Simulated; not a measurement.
{"formula": "Sc2MnRu5Si2", "space_group": "P4/mbm", "property": "orbital make-up of the electronic states", "method": {"name": "r²SCAN, with Löwdin's projections of the states", "program": "our DFT code", "known_error": "In our tests on 61 crystals, our DFT code and VASP agreed within 0.05 eV on a centre and 1 point on a share nine times in ten, but another choice of orbitals often changes a share by 10 to 60% of itself, and typically moves a centre by 0.1 eV, or by 0.3 for an early metal's d and 0.7 for a metal's p."}, "notes": ["Our DFT code projects the states on free atoms' orbitals, made orthogonal by Löwdin's method, and our own script averages over energy, so counts and shares are approximate.", "A shell's centre is the mean energy of the middle 80% of its filled states, over all its element's atoms, and its marks are the means around their 10% and 90% points. Its count includes its share of the bonds, so a formally empty shell has one too.", "Energies are from the Fermi level, and states are counted down to −12 eV, or −17 for Sc 3d and Si 3p. A shell may have gaps between its marks, so its centre is a mean and needn't be a level. Weight in a distant band can pull a mark far out, and the centre too.", "Densities of states are of both spins, and are converged to about 5%, except beside narrow peaks and in dips. Those at the Fermi level are averaged over about 0.1 eV, so beside a steep edge they take in its tail.", "The rest of the states lies in shells that aren't named, such as most elements' outer s, or in no orbital, as between the atoms. Most metals' empty p shells aren't projected on, so their neighbours' counts and shares take in part of that weight.", "The d shell of Sc is wide enough to take in part of the neighbours' states, so its weight in the filled states and at the Fermi level can be too high.", "The remaining notes are on the crystal's structure and ground state.", "r²SCAN can give a metal moments that are too large, or that the real one lacks, and can choose the wrong order."], "caution": "The crystal's structure or ground state is in some doubt; see the notes after the results.", "structure": {"cell": {"a": 9.644, "c": 3.18}, "sites": [["Sc", "4g", 0.1715, 0.6715, 0], ["Mn", "2a", 0, 0, 0], ["Ru", "2c", 0, 0.5, 0.5], ["Ru", "8j", 0.0675, 0.2038, 0.5], ["Si", "4g", 0.3702, 0.8702, 0]], "relaxed_in": "r²SCAN", "starting_structure": "a calculated one from the Alexandria database"}, "values": {"filled_shells": {"Sc 3d": {"electrons_per_atom": 1.7, "centre_eV": -2.1, "lower_mark_eV": -5.1, "upper_mark_eV": -0.4}, "Mn 3d": {"electrons_per_atom": 5.5, "centre_eV": -2.61, "lower_mark_eV": -4.1, "upper_mark_eV": -0.8}, "Ru 4d": {"electrons_per_atom": 7.5, "centre_eV": -2.39, "lower_mark_eV": -4.8, "upper_mark_eV": -0.6}, "Si 3p": {"electrons_per_atom": 2.7, "centre_eV": -4.23, "lower_mark_eV": -6.0, "upper_mark_eV": -1.4}}, "states_at_the_fermi_level_per_eV_per_atom": 0.63, "mean_states_per_eV_per_atom_in_ranges_from_the_fermi_level": {"−1.5 to 0 eV": 1.11, "−0.3 to 0 eV": 0.76, "0 to 0.3 eV": 0.47, "0 to 1.5 eV": 0.42}, "shares_at_the_fermi_level_percent": {"Ru 4d": 68, "Sc 3d": 10, "Mn 3d": 6, "Si 3p": 5, "the rest": 11}, "states_at_the_fermi_level_per_eV_per_atom_of_its_element": {"Sc 3d": 0.31, "Mn 3d": 0.41, "Ru 4d": 0.86, "Si 3p": 0.15}}, "ground_state": {"method": "r²SCAN", "program": "our DFT code", "energy_above_hull_meV_per_atom": 30, "magnetic_order": "antiferromagnetic"}, "notes_on_the_results": {"notes": ["Within 1.5 eV of the Fermi level the density of states, per eV and atom and averaged over about 0.1 eV, is highest (1.53) at −1.10 eV. Within 1.5 eV of the Fermi level it is lowest (0.20) at +1.10 eV.", "The remaining notes are on the crystal's structure and ground state.", "In its magnetic order, a distortion shifts atoms by up to 0.02 Å, which is averaged out in the structure that is given."]}, "run_times": {"this_property": ["Our DFT code, r²SCAN single point with density of states (80 atoms, 48 k-points, 294-point k-mesh for the density of states, spin-polarised): 11 min on 16 vCPUs (Intel Xeon)."]}}